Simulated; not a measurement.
{"formula": "NaGaO2", "space_group": "Pna2_1", "property": "point defect", "of": {"defect": "C on O's site", "site": ["O", "4a", 0.0398, 0.5888, 0.3617]}, "method": {"name": "HSE06 supercell at one k-point, with the atoms held where r²SCAN left them after a search in PBEsol, and corrected for its size", "program": "VASP 6.6.1, with our DFT code for the band gap and the permittivities, and pydefect 0.10.1 for the correction"}, "notes": ["VASP then ran HSE06 on six of the defect's structures and on the perfect cell, with the atoms held. Those are the states that were stable in r²SCAN or might become so, and the hybrid hasn't tested any other charge. The valence-band top is the perfect cell's highest level, moved by r²SCAN's step from its k-point to the true top, and the gap of 4.7 eV is HSE06's by our DFT code.", "The remaining notes are on the crystal's structure and ground state.", "The gap in r²SCAN is typically 20 to 30% too narrow, by our tests."], "caution": "Some of these results are doubtful; see the notes after them.", "structure": {"cell": {"a": 5.516, "b": 7.189, "c": 5.284}, "sites": [["Na", "4a", 0.0673, 0.1225, 0], ["Ga", "4a", 0.0639, 0.6262, 0.0159], ["O", "4a", 0.0398, 0.5888, 0.3617], ["O", "4a", 0.1124, 0.1632, 0.4353]], "relaxed_in": "r²SCAN", "starting_structure": "a measured one from the Crystallography Open Database"}, "values": {"host_band_gap_eV": 4.66, "stable_charges": [4, 3, 2, 0, -1], "further_charges_may_be_stable": true, "transition_levels": [{"charges": "+4/+3", "above_valence_band_eV": 1.18, "below_conduction_band_eV": 3.48}, {"charges": "+3/+2", "above_valence_band_eV": 1.29, "below_conduction_band_eV": 3.36}, {"charges": "+2/0", "above_valence_band_eV": 2.23, "below_conduction_band_eV": 2.42}, {"charges": "0/-1", "above_valence_band_eV": 3.95, "below_conduction_band_eV": 0.7}]}, "ground_state": {"method": "r²SCAN", "program": "our DFT code", "energy_above_hull_meV_per_atom": 0, "magnetic_order": "none"}, "notes_on_the_results": {"notes": ["Charges from +4 to −2 were calculated, in a supercell of 64 atoms whose images lie 10.5 Å apart. There, at one mean-value k-point, away from Γ, VASP relaxed 24 defect structures with PBEsol, and then, with r²SCAN, the best at each charge that the defect held. A relaxation stops, often at its first step in the second functional, once it is predicted to gain under 4 meV more in the first or 8 meV in the second, and that gain is counted. One that runs out of steps may have up to 50 meV left. The size correction (after Kumagai and Oba) uses a static permittivity of 5.3 to 6.8 by axis. Of two sites it is on the one that is lowest at a charge of −2, by 0.06 eV in PBEsol. Its other charges were started only there, and on another site its levels may differ.", "As the Fermi level rises through the gap, the defect's charge goes from +4 to +3, then +2, then 0, then −1. (+4/+3) lies 1.18 eV above the valence-band top and 3.48 eV below the conduction-band bottom. (+3/+2) lies 1.29 eV above the valence-band top and 3.36 eV below the conduction-band bottom. (+2/0) lies 2.23 eV above the valence-band top and 2.42 eV below the conduction-band bottom. It takes more than one electron at once (negative U), and there the charge +1 lies 0.22 eV higher. (0/−1) lies 3.95 eV above the valence-band top and 0.70 eV below the conduction-band bottom.", "Counting from the valence-band top, the study from r²SCAN's energies, in the same gap, has (+4/+3) at 1.03 eV; (+3/+2) at 1.23 eV; (+2/0) at 2.06 eV; (0/−1) at 3.84 eV.", "At a charge of −1, with one unpaired electron and 78% of the atoms' spin on one C, it has 2 Ga at 1.91 Å and 2 Na at 2.34 to 2.39 Å, where O had 2 Ga at 1.84 Å and 2 Na at 2.29 Å. At a charge of 0, with two unpaired electrons and 79% of the atoms' spin on one C, it has 2 Ga at 1.94 Å and 2 Na at 2.48 to 2.54 Å, where O had 2 Ga at 1.84 Å and 2 Na at 2.29 Å. At a charge of +2, it has 1 O at 1.25 Å and 2 Ga at 1.98 to 2.03 Å, where O had 2 Ga at 1.84 Å and 2 Na at 2.29 Å (of which 2 Na are now 3.05 to 3.08 Å away), and lies 0.7 Å off the site, and one O atom has moved 1.2 Å towards the defect's site. At a charge of +3, with one unpaired electron and 62% of the atoms' spin on one Ga and one C, it has 2 O at 1.27 to 1.32 Å, where O had 2 Ga at 1.84 Å and 2 Na at 2.29 Å (of which 2 Na are now 3.62 to 4.34 Å away and 2 Ga are now 2.09 to 3.16 Å away), and lies 1.8 Å off the site, and one O atom has moved 1.2 Å towards the defect's site. At a charge of +4, it has 2 O at 1.26 to 1.29 Å and 1 Ga at 2.02 Å, where O had 2 Ga at 1.84 Å and 2 Na at 2.29 Å (of which 2 Na are now 3.64 to 4.14 Å away and 1 Ga is now 3.28 Å away), and lies 1.7 Å off the site, and one O atom has moved 1.3 Å towards the defect's site.", "At a charge of +4, HSE06 leaves a force of 1.0 eV/Å, net of any in the perfect cell, on an atom, so that state might gain up to some tenths of an eV by relaxing.", "At a charge of +4 at least one starting structure didn't settle, or rearranged the whole cell, and is left out.", "No charge more positive than +4 was calculated, though it may reach one, so a level may be missing. Each charge's spin was chosen at a k-point that splits degenerate levels, and in PBEsol unless another came close there, so a higher one may be the true one. Only the nearest neighbours are listed, so longer bonds may be left out.", "The charge +3 is stable by only 0.06 eV, which is within this method's error, so it may not be stable at all. HSE06 often makes so wide a gap too narrow, by a few tenths of an eV or, in the widest, by over 2 eV, so levels may lie further from one edge or both than is given, and one just inside the true gap may be missed."], "on_the_method": {"known_error": "Only two deep acceptors' levels were checked, which were 0.06 and 0.13 eV deeper than measured."}}, "run_times": {"this_property": ["Our DFT code, r²SCAN single point (16 atoms, 48 k-points): 7 s on 4 vCPUs (AMD EPYC).", "Our DFT code, HSE06 single point with band energies (16 atoms, 36 k-points, bands at 1 k-point): 28 s on 16 vCPUs (Intel Xeon).", "Our DFT code, r²SCAN single point with band energies (16 atoms, 96 k-points, bands at 4 k-points): 17 s on 4 vCPUs (Intel Xeon 6975P-C).", "Our DFT code, r²SCAN DFPT Γ-point phonons, permittivity and Born charges with their ground state (16 atoms, 48 k-points, further k-points of its own for the field's response): 1.7 min on 4 vCPUs (Intel Xeon 6975P-C).", "pydefect, finite-size charge corrections, 30 runs: 2 to 4 s each on 4 vCPUs, summing to 68 s.", "Its runs, timed or not, include those on the perfect crystal, and the semilocal search for the defect's structures."]}}